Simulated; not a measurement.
{"formula": "C16H20CoN14S2", "space_group": "P-1", "property": "band gap", "method": {"name": "HSE06, without phonons or spin–orbit coupling", "program": "dft", "known_error": "In our tests on 44 magnetic insulators of 3d metals, HSE06 missed the measured gap, mostly an edge of absorption, by 0.7 eV on average, and was usually too wide."}, "notes": ["The least direct gap is taken within one spin.", "HSE06 can open a false gap in a magnetic chalcogenide, pnictide or intermetallic compound of V, Cr, Fe, Co or Ni that is really a metal, or make a real gap far too wide: in one of our tests three times the measured one.", "Excitations within a partly filled d shell can absorb light far below this gap.", "Coordinates of k are in the reciprocal axes of the conventional cell.", "The remaining notes are on the crystal's structure and ground state.", "r²SCAN+rVV10 can choose the wrong magnetic order, or give one to a crystal that really has none."], "caution": "The crystal's structure or ground state is in some doubt; see the notes after the results.", "values": {"band_gap_eV": 3.85, "gap_type": "indirect, but nearly direct", "valence_top_at": "zone-boundary point k = (0, 0, 0.5)", "conduction_bottom_at": "zone-boundary point k = (0.5, 0, 0.5)", "least_direct_gap_eV": 3.87, "least_direct_gap_at": "zone-boundary point k = (0.5, 0, 0.5)"}, "structure": {"cell": {"a": 7.621, "b": 8.344, "c": 9.677, "alpha": 77.61, "beta": 72.36, "gamma": 67.26}, "sites": [["Co", "1a", 0, 0, 0], ["C", "2i", 0.1395, 0.3248, 0.8618], ["C", "2i", 0.168, 0.0296, 0.2464], ["C", "2i", 0.1742, 0.1763, 0.6977], ["C", "2i", 0.2267, 0.4906, 0.4013], ["C", "2i", 0.3408, 0.69, 0.8479], ["C", "2i", 0.3516, 0.3383, 0.4877], ["C", "2i", 0.3507, 0.5466, 0.2577], ["C", "2i", 0.4632, 0.7916, 0.9624], ["N", "2i", 0.082, 0.0702, 0.1543], ["N", "2i", 0.1041, 0.1859, 0.8404], ["N", "2i", 0.2255, 0.4013, 0.741], ["N", "2i", 0.2469, 0.3044, 0.6374], ["N", "2i", 0.2915, 0.8144, 0.9323], ["N", "2i", 0.3865, 0.339, 0.0976], ["N", "2i", 0.4678, 0.4022, 0.1702], ["H", "2i", 0.1076, 0.365, 0.9682], ["H", "2i", 0.1157, 0.4535, 0.3798], ["H", "2i", 0.1529, 0.6038, 0.4633], ["H", "2i", 0.1729, 0.0825, 0.6368], ["H", "2i", 0.2448, 0.6631, 0.8009], ["H", "2i", 0.2571, 0.6481, 0.1938], ["H", "2i", 0.4015, 0.2181, 0.4372], ["H", "2i", 0.4535, 0.5971, 0.2755], ["H", "2i", 0.4806, 0.362, 0.4932], ["H", "2i", 0.4757, 0.8696, 0.0322], ["S", "2i", 0.2912, 0.9674, 0.37]], "relaxed_in": "r²SCAN+rVV10", "starting_structure": "a measured one from the Crystallography Open Database"}, "ground_state": {"method": "r²SCAN+rVV10", "program": "dft", "energy_above_hull_meV_per_atom": 216, "band_gap_eV": 1.53, "magnetic_order": "ferromagnetic", "kind_of_order_is_decided_in_this_method": false}, "notes_on_the_results": {"notes": ["Both edges belong to the minority spin.", "The remaining notes are on the crystal's structure and ground state.", "Its volume ends 6% smaller than in the measured structure from which it began. The calculation leaves out thermal and zero-point expansion.", "The magnetic order is undecided, since the lowest states are too close to rank with confidence. The spins lie 7.6 Å or more apart and hardly couple, so they would be paramagnetic at all but the lowest temperatures."]}, "run_times": {"this_property": ["HSE06 single point with band energies (53 atoms, 18 k-points, bands at 6 k-points, spin-polarised): 90 s on 32 vCPUs (AMD EPYC)."]}}